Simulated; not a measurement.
{"material": "amorphous Al₆₈Mg₃₂ oxynitride with 18% N", "family": "silicate glasses and oxynitrides", "design": {"base": "Al", "second": "Mg", "second_percent": 32, "third": null, "third_percent": 0, "fourth": null, "fourth_percent": 0, "nitrogen": 18}, "nominal_atomic_percent": {"Al": 30.5, "Mg": 14.35, "N": 9.93, "O": 45.22}, "method": "One cell of this glass, which learned potentials quenched from the melt and DFT then relaxed. One cell's values scatter about the glass's. Springs kept the hot anions from pairing. So fast a quench leaves more disorder than a real glass has, and the composition may really crystallise or unmix. VASP then calculated the cells in r²SCAN+rVV10 at one k-point, without spin. A cell counts as relaxed if no force is over 0.15 eV/Å. A learned potential proposes how the ions follow a strain or a field, and directions in which it slides are pinned. That can leave one cell's modulus a fifth too high. The moduli are Voigt's averages, an upper bound. Neighbours are counted within 1.32 times the cation's usual distance to its three nearest anions, and their means are over the cations. The mean bond length averages each kind of bond's median. The formation energy is from the elements' crystals and molecules, whose runs had their own cutoff and k-meshes, with no correction. The electrons' responses are plain r²SCAN's. The spectrum is of independent electrons on a finer mesh, with the empty bands raised by HSE06's shift. Tauc's line is fitted where α is 30,000 to 200,000 per cm, and no gap is given where it ends well below the cells' lowest transitions. The index is at 633 nm, from ε∞ in a finite field, with that spectrum's dispersion.", "check_against_measurements": {"summary": "Against measurements on dense films and bulk glasses of oxides and oxynitrides, this method's mean error, and its root-mean-square error in a change, were: density 1% low and 5% (45 cases); Young's modulus 18% low and 21% (29 cases); index 1% high and 3% (34 cases); dielectric constant κ 3% low and 37% (76 cases); Tauc gap 13% low and 23% (31 cases, and 1 with no value). Over amorphous materials of all sorts, they were 1% high and 2% for 50 bond lengths, and 1% high and 13% for 53 coordination numbers. No formation energy or thermal conductivity was compared.", "properties": {"density": {"bar": "met", "least_change_taken_as_resolved": "12%"}, "Young's modulus": {"bar": "missed, with an error in a change of 21% (23% among films), against a bar of 11% and 64% for predicting no change", "least_change_taken_as_resolved": "26%"}, "refractive index": {"bar": "missed, with an error in a change of 4.1% among films, against a bar of 3.5% and 19% for predicting no change", "least_change_taken_as_resolved": "7%"}, "dielectric constant κ": {"bar": "missed, with an error in a change of 37% (45% among films), against a bar of 15% and 90% for predicting no change", "least_change_taken_as_resolved": "57%"}, "Tauc gap": {"bar": "missed, with an error in a change of 23%, against a bar of 9% and 39% for predicting no change", "least_change_taken_as_resolved": "26%"}, "mean bond length": {"bar": "missed, with an error in a change of 2.7% among films, against a bar of 2% and 22% for predicting no change", "least_change_taken_as_resolved": "4%"}, "mean coordination number": {"bar": "missed, with an error in a change of 13% (15% among films), against a bar of 10% and 69% for predicting no change", "least_change_taken_as_resolved": "17%"}}}, "atoms_in_the_cell": {"Al": 30, "Mg": 14, "N": 10, "O": 44}, "density_g_per_cm3": 3.04, "youngs_modulus_gpa": 147.351, "mean_coordination": 4.455, "mean_bond_length_angstrom": 1.901, "formation_energy_ev_per_atom": -2.759, "static_dielectric_constant": 9.908, "refractive_index": 1.754, "tauc_gap_ev": 4.346, "bulk_modulus_gpa": 103.977, "shear_modulus_gpa": 58.297, "electronic_dielectric_constant": 3.009, "hse06_gap_between_levels_at_gamma_ev": 4.068, "failures": [], "structure_from_the_learned_potential": {"cubic_cell_side_angstrom": 10.313, "positions_angstrom": {"Al": [[7.015, 5.205, 3.782], [0.826, 4.068, 0.942], [6.174, 0.174, 8.897], [2.796, 4.533, 2.898], [0.046, 7.338, 1.764], [7.279, 8.309, 0.894], [6.931, 3.391, 0.956], [3.219, 0.778, 9.577], [9.326, 1.484, 1.712], [2.84, 4.256, 8.951], [10.159, 9.096, 10.132], [1.871, 6.822, 3.628], [8.338, 1.602, 4.438], [9.494, 7.268, 7.789], [0.254, 4.627, 8.387], [5.242, 4.391, 6.586], [4.323, 8.298, 8.722], [8.798, 0.05, 7.434], [5.545, 2.827, 3.606], [9.977, 4.35, 3.433], [4.629, 6.731, 4.654], [6.785, 8.135, 6.743], [0.362, 1.473, 9.38], [6.683, 8.234, 3.964], [3.197, 1.8, 2.157], [5.262, 3.225, 8.823], [8.712, 5.734, 0.296], [2.112, 0.754, 4.958], [2.558, 6.817, 0.584], [3.749, 8.847, 5.867]], "Mg": [[5.917, 5.842, 9.129], [1.251, 9.149, 7.418], [10.14, 2.428, 6.272], [8.024, 4.863, 6.293], [3.155, 1.602, 7.24], [9.842, 9.586, 4.411], [2.307, 6.418, 6.601], [5.636, 0.933, 6.086], [2.563, 3.93, 5.454], [5.128, 6.28, 1.556], [8.061, 3.07, 8.569], [1.551, 9.873, 1.787], [9.58, 7.047, 4.942], [6.312, 0.468, 1.678]], "N": [[0.014, 0.489, 0.543], [0.442, 7.949, 3.418], [4.423, 10.15, 8.631], [5.465, 8.323, 5.438], [3.142, 6.241, 2.298], [1.299, 8.142, 0.565], [1.392, 4.993, 4.093], [5.963, 6.592, 3.411], [9.691, 9.008, 8.322], [10.033, 5.523, 1.6]], "O": [[6.999, 6.576, 0.458], [3.011, 7.592, 4.798], [6.758, 9.677, 10.289], [1.782, 2.21, 5.925], [6.389, 4.376, 5.206], [9.313, 1.524, 8.261], [1.141, 9.811, 5.615], [9.407, 3.957, 7.295], [4.143, 7.228, 10.154], [9.01, 8.097, 0.82], [1.816, 4.644, 7.513], [9.67, 6.037, 9.066], [0.625, 3.269, 9.589], [3.054, 8.129, 7.404], [3.887, 3.485, 3.884], [7.632, 1.822, 1.294], [4.354, 4.815, 8.276], [3.501, 2.555, 9.124], [8.175, 4.107, 10.243], [4.956, 1.726, 2.327], [6.569, 1.656, 4.525], [2.403, 3.346, 1.649], [10.129, 3.036, 2.077], [2.018, 5.251, 10.144], [9.266, 3.074, 4.601], [3.012, 0.569, 0.914], [8.155, 8.493, 4.903], [5.525, 4.078, 0.115], [5.816, 7.575, 8.132], [9.026, 0.745, 5.834], [6.686, 9.015, 2.408], [1.749, 0.686, 8.52], [8.686, 5.483, 4.235], [6.639, 3.927, 2.639], [3.712, 0.297, 5.709], [8.044, 6.835, 6.879], [0.456, 7.061, 6.604], [2.152, 0.863, 3.253], [7.026, 9.961, 7.343], [9.076, 0.604, 3.205], [6.643, 4.351, 7.803], [4.768, 2.666, 6.796], [4.014, 5.464, 5.781], [6.451, 1.906, 8.948]]}}, "structure_relaxed_by_dft": {"cubic_cell_side_angstrom": 10.289, "positions_angstrom": {"Al": [[7.006, 5.199, 3.757], [0.827, 4.059, 0.937], [6.161, 0.193, 8.879], [2.789, 4.515, 2.909], [0.047, 7.322, 1.755], [7.251, 8.287, 0.897], [6.9, 3.369, 0.942], [3.212, 0.782, 9.559], [9.313, 1.48, 1.712], [2.828, 4.255, 8.934], [10.134, 9.078, 10.114], [1.862, 6.803, 3.623], [8.319, 1.591, 4.427], [9.455, 7.243, 7.781], [0.246, 4.622, 8.362], [5.224, 4.373, 6.557], [4.32, 8.287, 8.695], [8.773, 0.054, 7.419], [5.547, 2.84, 3.621], [9.955, 4.341, 3.422], [4.607, 6.715, 4.607], [6.785, 8.127, 6.693], [0.358, 1.476, 9.356], [6.665, 8.223, 3.957], [3.208, 1.808, 2.165], [5.242, 3.24, 8.805], [8.687, 5.71, 0.305], [2.104, 0.751, 4.948], [2.575, 6.805, 0.596], [3.728, 8.824, 5.853]], "Mg": [[5.895, 5.859, 9.081], [1.237, 9.105, 7.399], [10.113, 2.424, 6.254], [8.002, 4.841, 6.257], [3.156, 1.577, 7.225], [9.82, 9.559, 4.407], [2.313, 6.407, 6.579], [5.619, 0.908, 6.065], [2.541, 3.921, 5.459], [5.142, 6.143, 1.522], [8.039, 3.072, 8.548], [1.561, 9.858, 1.779], [9.565, 7.028, 4.945], [6.298, 0.466, 1.674]], "N": [[0.019, 0.488, 0.543], [0.431, 7.927, 3.414], [4.412, 10.144, 8.592], [5.438, 8.303, 5.408], [3.151, 6.224, 2.311], [1.303, 8.124, 0.562], [1.386, 4.98, 4.096], [5.958, 6.586, 3.38], [9.652, 8.986, 8.31], [10.009, 5.506, 1.605]], "O": [[6.988, 6.554, 0.447], [2.987, 7.568, 4.798], [6.733, 9.652, 10.262], [1.775, 2.2, 5.921], [6.359, 4.341, 5.163], [9.279, 1.526, 8.247], [1.141, 9.778, 5.603], [9.378, 3.948, 7.272], [4.151, 7.19, 10.11], [8.984, 8.081, 0.821], [1.809, 4.639, 7.493], [9.645, 6.02, 9.055], [0.621, 3.268, 9.559], [3.042, 8.114, 7.393], [3.868, 3.449, 3.882], [7.62, 1.814, 1.297], [4.338, 4.809, 8.24], [3.488, 2.559, 9.108], [8.15, 4.089, 10.22], [4.97, 1.746, 2.317], [6.554, 1.644, 4.523], [2.4, 3.341, 1.646], [10.113, 3.026, 2.074], [2.018, 5.246, 10.133], [9.235, 3.07, 4.59], [3.036, 0.566, 0.924], [8.12, 8.474, 4.941], [5.497, 4.116, 0.128], [5.814, 7.578, 8.091], [9.013, 0.744, 5.823], [6.693, 9.011, 2.412], [1.74, 0.68, 8.502], [8.666, 5.473, 4.236], [6.621, 3.927, 2.617], [3.703, 0.296, 5.684], [8.02, 6.798, 6.862], [0.459, 7.048, 6.611], [2.155, 0.864, 3.246], [7.001, 9.965, 7.318], [9.064, 0.596, 3.201], [6.627, 4.338, 7.769], [4.764, 2.647, 6.787], [4.002, 5.446, 5.75], [6.429, 1.927, 8.974]]}}, "run_times": ["melt and quench on the learned potential PET-MAD-S 1.6 (with VASP's single points, to correct its pressure), 6 runs (96 to 98 atoms): 5,307 to 5,393 s each on 4 vCPUs (AMD EPYC).", "r²SCAN+rVV10 relaxation in VASP, 6 runs (96 to 98 atoms): 162 to 353 s each on 16 vCPUs (AMD EPYC, Intel Xeon).", "r²SCAN response to a field in VASP, 4 runs (96 to 98 atoms): 753 to 1,519 s each on 16 vCPUs (AMD EPYC).", "r²SCAN+rVV10 force constants in VASP, 4 runs (96 to 98 atoms): 373 to 791 s each on 16 vCPUs (AMD EPYC, Intel Xeon).", "r²SCAN+rVV10 elastic constants in VASP, 6 runs (96 to 98 atoms): 526 to 1,005 s each on 16 vCPUs (AMD EPYC, Intel Xeon).", "HSE06 levels in VASP, 4 runs (96 to 98 atoms): 101 to 155 s each on 16 vCPUs (AMD EPYC, Intel Xeon).", "r²SCAN optical spectrum in VASP, 4 runs (96 to 98 atoms): 291 to 430 s each on 16 vCPUs (AMD EPYC)."]}